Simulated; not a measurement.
{"formula": "CsNpBr6", "space_group": "R-3m", "property": "orbital make-up of the electronic states", "method": {"name": "r²SCAN+U (U = 1 eV on Np), with Löwdin's projections of the states", "program": "dft", "known_error": "We haven't tested it with a U on an f shell, and without a U another choice of orbitals often changes a share by 10 to 60% of itself, and typically moves a centre by 0.1 eV, or by 0.3 for an early metal's d and 0.7 for a metal's p."}, "notes": ["The DFT code projects the states on free atoms' orbitals, made orthogonal by Löwdin's method, and our own script averages over energy, so counts and shares are approximate.", "A shell's centre is the mean energy of the middle 80% of its filled states, over all its element's atoms, and its marks are the means around their 10% and 90% points. Its count includes its share of the bonds, so a formally empty shell has one too.", "Energies are from the valence-band top, and states are counted down to −12 eV, or −17 for Cs 5p, Np 6d and Br 4p. A shell may have gaps between its marks, so its centre is a mean and needn't be a level. Weight in a distant band can pull a mark far out, and the centre too.", "The U lowers the filled states of the shell that it acts on and raises the empty ones, so these figures depend on its size.", "In reality the 5f states of Np are much changed by spin–orbit coupling and by correlation, which are left out, so their figures are only a rough guide.", "The shares of the highest filled and the lowest empty state are means over any states that are degenerate with them. Those within 0.3 eV can differ, since a flatter band nearby can outweigh that state.", "The rest of the states lies in shells that aren't named, such as most elements' outer s, or in no orbital, as between the atoms. Most metals' empty p shells aren't projected on, so their neighbours' counts and shares take in part of that weight.", "The empty d shell of Cs isn't projected on, so the other atoms' shares take in part of that weight.", "The d shell of Np is wide enough to take in part of the neighbours' states, so its weight in the filled states can be too high.", "These states are calculated without spin–orbit coupling, which would split Br 4p and Cs 5p.", "The remaining notes are on the crystal's structure and ground state.", "The ground state's moments on neptunium are the spins alone, without the orbital moments that spin–orbit coupling brings. The real moments on neptunium, and their order, may be quite different, or they may vanish.", "r²SCAN+U can choose the wrong magnetic order, or give one to a crystal that really has none."], "caution": "The crystal's structure or ground state is in some doubt; see the notes after the results.", "values": {"filled_shells": {"Cs 5p": {"electrons_per_atom": 6.0, "centre_eV": -6.9, "lower_mark_eV": -6.9, "upper_mark_eV": -6.9}, "Np 6d": {"electrons_per_atom": 2.4, "centre_eV": null, "lower_mark_eV": null, "upper_mark_eV": -1.7}, "Np 5f": {"electrons_per_atom": 3.8, "centre_eV": -1.4, "lower_mark_eV": -1.9, "upper_mark_eV": -0.5}, "Br 4p": {"electrons_per_atom": 5.2, "centre_eV": -1.46, "lower_mark_eV": -2.6, "upper_mark_eV": -0.5}}, "shares_within_0.3_eV_of_the_valence_band_top_percent": {"Br 4p": 88, "Np 5f": 11}, "shares_within_0.3_eV_of_the_conduction_band_bottom_percent": {"Np 5f": 56, "Br 4p": 42, "the rest": 2}, "shares_of_the_highest_filled_state_percent": {"Br 4p": 100}, "shares_of_the_lowest_empty_state_percent": {"Np 5f": 60, "Br 4p": 37, "the rest": 3}}, "structure": {"cell": {"a": 10.635, "c": 9.604}, "sites": [["Cs", "3a", 0, 0, 0], ["Np", "3b", 0, 0, 0.5], ["Br", "18h", 0.1189, 0.8811, 0.6628]], "relaxed_in": "r²SCAN+U (U = 1 eV on Np)", "starting_structure": "a calculated one from the Open Quantum Materials Database"}, "ground_state": {"method": "r²SCAN+U", "program": "dft", "energy_above_hull_meV_per_atom": 68, "magnetic_order": "antiferromagnetic"}, "notes_on_the_results": {"notes": ["Part of Np 6d lies far down, among the s bands, which pull its lower mark down to −13.8 eV, and can pull its centre too, which comes out at −4.00 eV, so neither is given as a value.", "The highest energy at which Cs 5p holds most of the states is −6.83 eV, and the next band begins 3.60 eV above that.", "The remaining notes are on the crystal's structure and ground state.", "An order of the f orbitals strains the crystal by up to 0.8% and shifts atoms by up to 0.02 Å, which is averaged out in the structure that is given.", "The electrons with a U may settle in several states, and this is the lowest that a search found in this cell."]}, "run_times": {"this_property": ["r²SCAN+U single point with density of states (16 atoms, 60 k-points, 378-point k-mesh for the density of states, spin-polarised): 2.1 min on 16 vCPUs (AMD EPYC)."]}}